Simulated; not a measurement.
{"material": "amorphous Hf₀.₆Zr₀.₄O₂ on SiGe", "family": "amorphous insulators on silicon, germanium and other cubic channels", "design": {"channel": "SiGe", "host": "Hf", "guest": "Zr", "share": 0.4, "nitrogen": 0}, "what": "one periodic stack of amorphous Hf₀.₆Zr₀.₄O₂ and SiGe(001), with two interfaces", "formula": "Hf24Zr16Ge44O96Si44", "method": "A stack is periodic, with two abrupt interfaces on SiGe(001), and has no native oxide, interlayer, hydrogen or fixed charge. The insulator has just enough extra anions to take the electrons of the faces' cut bonds. The channel is an unstrained, ordered cell of eight atoms, and not a random alloy. The insulator was melted and quenched between the faces by the learned potential PET-MAD, with every mass set to 25 u, under restraints that keep the channel whole, its back bonds free of anions, the anions apart and the film unpolarised. Then r²SCAN relaxed it for up to about eight steps at one k-point, with the channel's inner planes held, and lined up the two sides by the potentials at their atoms. The insulator's edges are medians over 6 cells of the glass alone, which PET-MAD quenched and r²SCAN relaxed. They are from PBE0 with 1/ε∞ of exact exchange, in one snapshot of PET-MAD's zero-point and 300 K vibrations. The channel's edges are HSE06's at r²SCAN's lattice, with the valence edge raised as spin–orbit coupling raises r²SCAN's. The code is our DFT code, but for the channel's lattice and spin–orbit shift and the glass's ε∞, which are VASP's.", "check_against_measurements": {"summary": "This method failed its check, against internal photoemission from one group on 12 channels and photoemission from seven groups on silicon. Between channels, a change in the insulator's conduction edge over the channel's valence edge was 0.68 eV off (root mean square), where 0.5 was allowed and predicting no change gives 0.70. A change of insulator was 0.69 eV off for electrons, against 0.64, and 0.87 for holes, against 0.92. Without silica, both were about twice as far off as predicting no change. Against internal photoemission, the conduction edges of insulators other than silica lay 0.5 eV too low on silicon, on average, and 0.5 eV too high on germanium. Barriers for holes were 0.7 eV too high on average, and Al₂O₃'s and HfO₂'s on silicon 0.9 to 2.3 eV too high. Nine of the alloy channels weren't compared, SiGe among them. The channel's gap, which the barrier for electrons subtracts, is unchecked, as are the density, the permittivity and the bonds.", "properties": {}}, "caveats": ["The potential feels no long-range field, and it sets where the ions near the interface end up, and so the interface's dipole. Melting eight pairs again in r²SCAN moved their mean barriers by up to 0.7 eV, and the standard errors leave that out.", "A stack has a gap if r²SCAN gives it over 0.3 eV at its one k-point. The others are averaged in, and the mean is unsound if they are the majority.", "By our own rule, a cell is partly crystallised if its cations' strongest Bragg peak is over half a perfect crystal's. Glassy ones have 0.15 to 0.4 of it, and some lie between.", "The hybrid's gaps of these glasses can miss those of real films by about 2 eV either way. Silica's is 9.9 eV against a measured 8.9 (Afanas'ev and Stesmans, 2000)."], "this_stack": {"electron_barrier_ev": 1.045, "hole_barrier_ev": 3.872, "r2scan_gap_at_one_k_point_ev": 0.435}, "mean_of_all_stacks": {"electron_barrier_ev": 1.803, "hole_barrier_ev": 3.114, "percent_with_a_gap": 90.0}, "partly_crystallised": false, "strongest_bragg_peak_of_the_cations": 0.289, "mean_atom_of_the_channel_faces": {"bonds_to_insulator_anions": 2.062, "bonds_to_insulator_cations": 0.0, "bonds_along_the_face": 0.0, "share_with_under_four_bonds": 0.125}, "largest_force_left_ev_angstrom": 0.102, "quench_ps": 13.8, "structure_from_learned_potential": {"lattice_angstrom": [[11.106, 0.0, 0.0], [0.0, 11.106, 0.0], [0.0, 0.0, 31.643]], "sites_fractional": [["Si", 0.0423, 0.0096, 0.4449], ["Ge", 0.2302, 0.2361, 0.4359], ["Si", 0.9717, 0.4715, 0.4252], ["Ge", 0.2729, 0.7674, 0.4359], ["Si", 0.4683, 0.9858, 0.4419], ["Ge", 0.7713, 0.2729, 0.4312], ["Si", 0.5167, 0.517, 0.4598], ["Ge", 0.7203, 0.7333, 0.4506], ["Si", 0.1225, 0.3713, 0.3898], ["Ge", 0.3813, 0.1265, 0.3937], ["Si", 0.1297, 0.8802, 0.3934], ["Ge", 0.395, 0.612, 0.3994], ["Si", 0.6174, 0.3909, 0.3952], ["Ge", 0.8907, 0.1133, 0.399], ["Si", 0.6143, 0.8754, 0.4009], ["Ge", 0.8728, 0.6421, 0.3988], ["Si", 0.9982, 0.2423, 0.3501], ["Ge", 0.2504, 0.0049, 0.3497], ["Si", 0.0057, 0.754, 0.3521], ["Ge", 0.253, 0.5054, 0.3522], ["Si", 0.5081, 0.2549, 0.3518], ["Ge", 0.7472, 0.998, 0.3552], ["Si", 0.5038, 0.7478, 0.3531], ["Ge", 0.7487, 0.505, 0.3516], ["Si", 0.1223, 0.125, 0.3071], ["Ge", 0.3778, 0.375, 0.3071], ["Si", 0.1223, 0.625, 0.3071], ["Ge", 0.3778, 0.875, 0.3071], ["Si", 0.6223, 0.125, 0.3071], ["Ge", 0.8778, 0.375, 0.3071], ["Si", 0.6223, 0.625, 0.3071], ["Ge", 0.8778, 0.875, 0.3071], ["Si", 0.0027, 0.0, 0.2632], ["Ge", 0.2472, 0.25, 0.2632], ["Si", 0.0027, 0.5, 0.2632], ["Ge", 0.2472, 0.75, 0.2632], ["Si", 0.5027, 0.0, 0.2632], ["Ge", 0.7472, 0.25, 0.2632], ["Si", 0.5027, 0.5, 0.2632], ["Ge", 0.7472, 0.75, 0.2632], ["Si", 0.1223, 0.375, 0.2194], ["Ge", 0.3778, 0.125, 0.2194], ["Si", 0.1223, 0.875, 0.2194], ["Ge", 0.3778, 0.625, 0.2194], ["Si", 0.6223, 0.375, 0.2194], ["Ge", 0.8778, 0.125, 0.2194], ["Si", 0.6223, 0.875, 0.2194], ["Ge", 0.8778, 0.625, 0.2194], ["Si", 0.0027, 0.25, 0.1755], ["Ge", 0.2472, 0.0, 0.1755], ["Si", 0.0027, 0.75, 0.1755], ["Ge", 0.2472, 0.5, 0.1755], ["Si", 0.5027, 0.25, 0.1755], ["Ge", 0.7472, 0.0, 0.1755], ["Si", 0.5027, 0.75, 0.1755], ["Ge", 0.7472, 0.5, 0.1755], ["Si", 0.1223, 0.125, 0.1316], ["Ge", 0.3778, 0.375, 0.1316], ["Si", 0.1223, 0.625, 0.1316], ["Ge", 0.3778, 0.875, 0.1316], ["Si", 0.6223, 0.125, 0.1316], ["Ge", 0.8778, 0.375, 0.1316], ["Si", 0.6223, 0.625, 0.1316], ["Ge", 0.8778, 0.875, 0.1316], ["Si", 0.008, 0.9963, 0.0911], ["Ge", 0.2466, 0.2522, 0.0858], ["Si", 0.0025, 0.5021, 0.0873], ["Ge", 0.2494, 0.7518, 0.0837], ["Si", 0.5028, 0.0023, 0.0862], ["Ge", 0.7465, 0.2489, 0.0872], ["Si", 0.4976, 0.5079, 0.087], ["Ge", 0.7434, 0.7478, 0.0897], ["Si", 0.1128, 0.374, 0.0416], ["Ge", 0.3869, 0.1381, 0.0403], ["Si", 0.1222, 0.8869, 0.0425], ["Ge", 0.3882, 0.6365, 0.0363], ["Si", 0.6211, 0.3841, 0.0453], ["Ge", 0.883, 0.1133, 0.0496], ["Si", 0.6028, 0.8521, 0.0469], ["Ge", 0.903, 0.6552, 0.0464], ["Si", 0.0014, 0.2277, 0.0017], ["Ge", 0.2261, 0.0376, 0.9996], ["Si", 0.0056, 0.7975, 0.9886], ["Ge", 0.2574, 0.4879, 0.9973], ["Si", 0.4858, 0.2925, 0.9966], ["Ge", 0.7606, 0.9601, 0.0133], ["Si", 0.5185, 0.6935, 0.9755], ["Ge", 0.7437, 0.5406, 0.0144], ["O", 0.5945, 0.8046, 0.77], ["O", 0.7329, 0.2729, 0.7964], ["Hf", 0.4843, 0.5861, 0.875], ["Zr", 0.2015, 0.2702, 0.7308], ["O", 0.6942, 0.0672, 0.9788], ["O", 0.8081, 0.3132, 0.6278], ["O", 0.5055, 0.0643, 0.483], ["O", 0.528, 0.3795, 0.4788], ["Zr", 0.7082, 0.793, 0.6557], ["O", 0.6477, 0.6022, 0.8459], ["O", 0.586, 0.1754, 0.6395], ["O", 0.9607, 0.7197, 0.8857], ["O", 0.495, 0.8264, 0.9577], ["O", 0.2489, 0.4612, 0.7389], ["O", 0.1687, 0.4759, 0.5415], ["O", 0.3729, 0.2742, 0.761], ["O", 0.8626, 0.0288, 0.7676], ["O", 0.1319, 0.1211, 0.4565], ["O", 0.5657, 0.2675, 0.9533], ["O", 0.6488, 0.9426, 0.614], ["Hf", 0.9789, 0.9006, 0.7927], ["O", 0.4875, 0.7843, 0.8605], ["Hf", 0.5648, 0.2191, 0.5055], ["O", 0.9326, 0.2094, 0.8244], ["Hf", 0.0434, 0.3592, 0.8317], ["O", 0.4681, 0.5871, 0.7462], ["O", 0.2677, 0.7549, 0.8952], ["O", 0.1698, 0.9792, 0.5605], ["O", 0.4864, 0.6053, 0.9359], ["O", 0.8726, 0.8606, 0.6343], ["O", 0.1918, 0.5475, 0.6296], ["O", 0.0832, 0.3083, 0.8877], ["Zr", 0.3485, 0.6602, 0.6163], ["Zr", 0.898, 0.8889, 0.9073], ["O", 0.056, 0.3, 0.7692], ["O", 0.8661, 0.7622, 0.7956], ["O", 0.3358, 0.8598, 0.7722], ["O", 0.1071, 0.1414, 0.9824], ["O", 0.3626, 0.9163, 0.69], ["O", 0.9411, 0.9686, 0.8493], ["O", 0.5845, 0.3532, 0.7231], ["O", 0.0227, 0.6606, 0.692], ["O", 0.2425, 0.1464, 0.6863], ["O", 0.4306, 0.2937, 0.5501], ["Zr", 0.4492, 0.771, 0.722], ["Hf", 0.2113, 0.9856, 0.7122], ["O", 0.4185, 0.5047, 0.591], ["O", 0.887, 0.4704, 0.8357], ["Hf", 0.8982, 0.2109, 0.7564], ["O", 0.833, 0.9949, 0.5605], ["O", 0.3214, 0.2242, 0.9079], ["Hf", 0.3323, 0.4294, 0.5233], ["O", 0.0071, 0.1431, 0.7073], ["O", 0.3099, 0.6726, 0.684], ["Zr", 0.7485, 0.1968, 0.9436], ["Zr", 0.8866, 0.6608, 0.7311], ["O", 0.372, 0.3761, 0.9835], ["Hf", 0.1888, 0.0693, 0.6117], ["O", 0.666, 0.4501, 0.5703], ["O", 0.8104, 0.8435, 0.7134], ["Zr", 0.8233, 0.8183, 0.5591], ["O", 0.2335, 0.3811, 0.8266], ["Hf", 0.1261, 0.8368, 0.5281], ["O", 0.0699, 0.2005, 0.6121], ["O", 0.1106, 0.7805, 0.816], ["O", 0.5894, 0.9069, 0.6936], ["O", 0.0519, 0.6588, 0.9769], ["Hf", 0.1194, 0.6711, 0.9175], ["Hf", 0.0885, 0.5834, 0.5792], ["O", 0.2131, 0.0884, 0.767], ["Hf", 0.65, 0.7995, 0.8349], ["O", 0.5071, 0.0478, 0.9049], ["O", 0.2193, 0.7199, 0.5757], ["Hf", 0.3662, 0.4555, 0.7869], ["O", 0.2809, 0.9772, 0.9524], ["O", 0.1127, 0.9592, 0.6563], ["Zr", 0.7708, 0.5135, 0.615], ["Hf", 0.398, 0.9129, 0.9136], ["O", 0.5075, 0.0512, 0.7611], ["Hf", 0.1644, 0.5554, 0.6913], ["O", 0.2168, 0.5145, 0.9411], ["O", 0.0579, 0.8494, 0.9412], ["O", 0.3714, 0.8852, 0.4564], ["O", 0.8679, 0.8688, 0.9782], ["O", 0.7422, 0.829, 0.8864], ["O", 0.3191, 0.9537, 0.8503], ["Hf", 0.2894, 0.7804, 0.8295], ["O", 0.41, 0.5632, 0.4923], ["O", 0.6341, 0.6029, 0.4644], ["Zr", 0.797, 0.1105, 0.8468], ["O", 0.6903, 0.2313, 0.8819], ["O", 0.4391, 0.8153, 0.6153], ["Hf", 0.4915, 0.2197, 0.8911], ["O", 0.896, 0.2746, 0.9691], ["O", 0.7225, 0.2119, 0.4791], ["O", 0.8335, 0.1033, 0.6565], ["O", 0.763, 0.7821, 0.5022], ["O", 0.3575, 0.6074, 0.8265], ["O", 0.7732, 0.6121, 0.6797], ["Zr", 0.3642, 0.0526, 0.7995], ["Hf", 0.6106, 0.5338, 0.71], ["Zr", 0.5417, 0.3535, 0.5957], ["O", 0.0542, 0.902, 0.7338], ["O", 0.4747, 0.1775, 0.8288], ["O", 0.989, 0.7369, 0.5539], ["O", 0.5406, 0.4081, 0.8034], ["O", 0.8386, 0.0712, 0.9088], ["O", 0.2764, 0.3164, 0.4803], ["Hf", 0.4774, 0.9727, 0.64], ["O", 0.0006, 0.5745, 0.7696], ["Hf", 0.7391, 0.0947, 0.5993], ["O", 0.8848, 0.3832, 0.4511], ["Zr", 0.6947, 0.2638, 0.6797], ["O", 0.6923, 0.1436, 0.7305], ["Hf", 0.9856, 0.6329, 0.8294], ["Zr", 0.2478, 0.3771, 0.8948], ["Zr", 0.9402, 0.9621, 0.6806], ["O", 0.7342, 0.6955, 0.5989], ["O", 0.3641, 0.0791, 0.6127], ["O", 0.1088, 0.5491, 0.8645], ["O", 0.4359, 0.4159, 0.8806], ["Hf", 0.5591, 0.2344, 0.7711], ["O", 0.6221, 0.4364, 0.6527], ["O", 0.9456, 0.5061, 0.606], ["O", 0.8509, 0.3263, 0.7107], ["Zr", 0.9725, 0.272, 0.6569], ["O", 0.7395, 0.5474, 0.7579], ["O", 0.1034, 0.3752, 0.6847], ["O", 0.0195, 0.9281, 0.4864], ["Hf", 0.6768, 0.9632, 0.7499], ["O", 0.6549, 0.6555, 0.9895], ["O", 0.6428, 0.2044, 0.5622], ["O", 0.6859, 0.9791, 0.8177], ["O", 0.5564, 0.683, 0.6775], ["Hf", 0.7161, 0.4569, 0.8106], ["O", 0.1991, 0.7376, 0.4841]]}, "structure_after_r2scan": {"lattice_angstrom": [[11.106, 0.0, 0.0], [0.0, 11.106, 0.0], [0.0, 0.0, 31.643]], "sites_fractional": [["Si", 0.0357, 0.0082, 0.4415], ["Ge", 0.2195, 0.2353, 0.4314], ["Si", 0.9637, 0.47, 0.422], ["Ge", 0.2709, 0.7729, 0.435], ["Si", 0.4669, 0.9901, 0.4413], ["Ge", 0.7646, 0.2732, 0.4333], ["Si", 0.5084, 0.5079, 0.4525], ["Ge", 0.7115, 0.7231, 0.4476], ["Si", 0.1156, 0.3714, 0.3866], ["Ge", 0.3797, 0.1304, 0.3935], ["Si", 0.1275, 0.8793, 0.3923], ["Ge", 0.3872, 0.6161, 0.399], ["Si", 0.6154, 0.3879, 0.3952], ["Ge", 0.8808, 0.1139, 0.4003], ["Si", 0.6107, 0.8733, 0.4011], ["Ge", 0.8717, 0.645, 0.3983], ["Si", 0.9918, 0.238, 0.3493], ["Ge", 0.2505, 0.0046, 0.3493], ["Si", 0.0045, 0.7533, 0.3511], ["Ge", 0.2512, 0.5053, 0.3511], ["Si", 0.5076, 0.2548, 0.3508], ["Ge", 0.7445, 0.9948, 0.3548], ["Si", 0.5004, 0.7473, 0.3525], ["Ge", 0.7487, 0.5025, 0.3517], ["Si", 0.1223, 0.125, 0.3071], ["Ge", 0.3778, 0.375, 0.3071], ["Si", 0.1223, 0.625, 0.3071], ["Ge", 0.3778, 0.875, 0.3071], ["Si", 0.6223, 0.125, 0.3071], ["Ge", 0.8778, 0.375, 0.3071], ["Si", 0.6223, 0.625, 0.3071], ["Ge", 0.8778, 0.875, 0.3071], ["Si", 0.0027, 0.0, 0.2632], ["Ge", 0.2472, 0.25, 0.2632], ["Si", 0.0027, 0.5, 0.2632], ["Ge", 0.2472, 0.75, 0.2632], ["Si", 0.5027, 0.0, 0.2632], ["Ge", 0.7472, 0.25, 0.2632], ["Si", 0.5027, 0.5, 0.2632], ["Ge", 0.7472, 0.75, 0.2632], ["Si", 0.1223, 0.375, 0.2194], ["Ge", 0.3778, 0.125, 0.2194], ["Si", 0.1223, 0.875, 0.2194], ["Ge", 0.3778, 0.625, 0.2194], ["Si", 0.6223, 0.375, 0.2194], ["Ge", 0.8778, 0.125, 0.2194], ["Si", 0.6223, 0.875, 0.2194], ["Ge", 0.8778, 0.625, 0.2194], ["Si", 0.0027, 0.25, 0.1755], ["Ge", 0.2472, 0.0, 0.1755], ["Si", 0.0027, 0.75, 0.1755], ["Ge", 0.2472, 0.5, 0.1755], ["Si", 0.5027, 0.25, 0.1755], ["Ge", 0.7472, 0.0, 0.1755], ["Si", 0.5027, 0.75, 0.1755], ["Ge", 0.7472, 0.5, 0.1755], ["Si", 0.1223, 0.125, 0.1316], ["Ge", 0.3778, 0.375, 0.1316], ["Si", 0.1223, 0.625, 0.1316], ["Ge", 0.3778, 0.875, 0.1316], ["Si", 0.6223, 0.125, 0.1316], ["Ge", 0.8778, 0.375, 0.1316], ["Si", 0.6223, 0.625, 0.1316], ["Ge", 0.8778, 0.875, 0.1316], ["Si", 0.0072, 0.9953, 0.0906], ["Ge", 0.2468, 0.252, 0.0855], ["Si", 0.003, 0.5011, 0.0875], ["Ge", 0.2499, 0.7504, 0.0837], ["Si", 0.504, 0.0016, 0.0865], ["Ge", 0.7465, 0.2476, 0.0873], ["Si", 0.4973, 0.5062, 0.087], ["Ge", 0.7402, 0.7514, 0.0903], ["Si", 0.1091, 0.3701, 0.0408], ["Ge", 0.3863, 0.1342, 0.0397], ["Si", 0.1203, 0.8814, 0.0419], ["Ge", 0.3845, 0.6294, 0.0359], ["Si", 0.618, 0.3793, 0.0445], ["Ge", 0.8793, 0.1098, 0.0485], ["Si", 0.5976, 0.8479, 0.046], ["Ge", 0.9004, 0.6523, 0.0473], ["Si", 0.9996, 0.2226, 0.0014], ["Ge", 0.2229, 0.0345, 0.0006], ["Si", 0.0013, 0.7839, 0.9902], ["Ge", 0.2568, 0.478, 0.9974], ["Si", 0.4832, 0.2869, 0.9957], ["Ge", 0.7585, 0.9527, 0.0134], ["Si", 0.5155, 0.6878, 0.9781], ["Ge", 0.7385, 0.5425, 0.0177], ["O", 0.6072, 0.7959, 0.7712], ["O", 0.7335, 0.2739, 0.7963], ["Hf", 0.4922, 0.5753, 0.8779], ["Zr", 0.2022, 0.2934, 0.735], ["O", 0.6891, 0.0481, 0.9754], ["O", 0.8211, 0.3435, 0.6347], ["O", 0.506, 0.0708, 0.4821], ["O", 0.5018, 0.3694, 0.475], ["Zr", 0.6846, 0.7962, 0.6539], ["O", 0.6533, 0.5954, 0.8468], ["O", 0.5815, 0.1574, 0.6486], ["O", 0.9676, 0.7137, 0.8808], ["O", 0.4882, 0.8174, 0.9575], ["O", 0.2433, 0.477, 0.7436], ["O", 0.1718, 0.4904, 0.5442], ["O", 0.3777, 0.2863, 0.7584], ["O", 0.8588, 0.0271, 0.7761], ["O", 0.1276, 0.1179, 0.4525], ["O", 0.5652, 0.2551, 0.9533], ["O", 0.6168, 0.9402, 0.6168], ["Hf", 0.9897, 0.9016, 0.7928], ["O", 0.4866, 0.7735, 0.863], ["Hf", 0.5569, 0.2244, 0.5081], ["O", 0.9314, 0.209, 0.8276], ["Hf", 0.0501, 0.3538, 0.8345], ["O", 0.4657, 0.5857, 0.7476], ["O", 0.2625, 0.75, 0.8974], ["O", 0.1685, 0.9968, 0.555], ["O", 0.4857, 0.5964, 0.938], ["O", 0.8475, 0.8701, 0.6297], ["O", 0.1719, 0.5724, 0.6362], ["O", 0.0897, 0.3054, 0.8905], ["Zr", 0.3311, 0.6786, 0.6249], ["Zr", 0.9017, 0.8784, 0.9083], ["O", 0.0535, 0.2951, 0.7708], ["O", 0.8773, 0.7632, 0.7925], ["O", 0.3601, 0.8457, 0.7792], ["O", 0.1069, 0.1387, 0.9819], ["O", 0.3452, 0.9441, 0.7002], ["O", 0.949, 0.9596, 0.8505], ["O", 0.5912, 0.3523, 0.7241], ["O", 0.9979, 0.6825, 0.6849], ["O", 0.2181, 0.1769, 0.6876], ["O", 0.4183, 0.3149, 0.5501], ["Zr", 0.4374, 0.7756, 0.7232], ["Hf", 0.1853, 0.0135, 0.7101], ["O", 0.4155, 0.5272, 0.6044], ["O", 0.8977, 0.472, 0.8273], ["Hf", 0.8903, 0.2063, 0.7594], ["O", 0.7939, 0.9824, 0.555], ["O", 0.327, 0.2107, 0.9081], ["Hf", 0.3184, 0.4307, 0.5154], ["O", 0.9897, 0.1312, 0.7077], ["O", 0.289, 0.6915, 0.6934], ["Zr", 0.7494, 0.1831, 0.9445], ["Zr", 0.8761, 0.6758, 0.7282], ["O", 0.3689, 0.3669, 0.9791], ["Hf", 0.1781, 0.0839, 0.6068], ["O", 0.652, 0.4558, 0.5709], ["O", 0.7993, 0.8554, 0.7105], ["Zr", 0.8138, 0.8071, 0.556], ["O", 0.2381, 0.3683, 0.8273], ["Hf", 0.1257, 0.8458, 0.5263], ["O", 0.0675, 0.2206, 0.6116], ["O", 0.121, 0.7775, 0.8128], ["O", 0.5729, 0.9025, 0.6976], ["O", 0.0415, 0.6442, 0.9758], ["Hf", 0.1156, 0.6597, 0.9176], ["Hf", 0.088, 0.599, 0.5806], ["O", 0.2129, 0.0834, 0.7692], ["Hf", 0.6465, 0.794, 0.8365], ["O", 0.5086, 0.0347, 0.9027], ["O", 0.2167, 0.7355, 0.5778], ["Hf", 0.3716, 0.4579, 0.7885], ["O", 0.2779, 0.9773, 0.9527], ["O", 0.1004, 0.9748, 0.6509], ["Zr", 0.7636, 0.5197, 0.6145], ["Hf", 0.393, 0.9071, 0.9154], ["O", 0.5109, 0.052, 0.761], ["Hf", 0.1386, 0.5755, 0.7], ["O", 0.2157, 0.5072, 0.9408], ["O", 0.058, 0.8337, 0.9419], ["O", 0.3671, 0.8922, 0.4558], ["O", 0.8676, 0.8587, 0.978], ["O", 0.7478, 0.8186, 0.8859], ["O", 0.3175, 0.9467, 0.852], ["Hf", 0.2947, 0.7707, 0.8336], ["O", 0.4046, 0.5613, 0.4871], ["O", 0.629, 0.591, 0.461], ["Zr", 0.8047, 0.0959, 0.848], ["O", 0.6926, 0.215, 0.8823], ["O", 0.4111, 0.8361, 0.6284], ["Hf", 0.4968, 0.2057, 0.8903], ["O", 0.8965, 0.2673, 0.9674], ["O", 0.7157, 0.2294, 0.4838], ["O", 0.8306, 0.1127, 0.6492], ["O", 0.761, 0.7653, 0.4992], ["O", 0.3604, 0.5971, 0.8314], ["O", 0.7594, 0.6193, 0.6782], ["Zr", 0.3655, 0.0374, 0.7997], ["Hf", 0.605, 0.5347, 0.71], ["Zr", 0.5179, 0.3809, 0.598], ["O", 0.0423, 0.9077, 0.7309], ["O", 0.4679, 0.1726, 0.8273], ["O", 0.9894, 0.7512, 0.553], ["O", 0.5447, 0.4068, 0.8037], ["O", 0.8445, 0.0595, 0.9098], ["O", 0.2475, 0.3181, 0.4775], ["Hf", 0.462, 0.9968, 0.6497], ["O", 0.0179, 0.5924, 0.759], ["Hf", 0.7162, 0.0792, 0.5985], ["O", 0.879, 0.3855, 0.4495], ["Zr", 0.6977, 0.2653, 0.6794], ["O", 0.7015, 0.1402, 0.7313], ["Hf", 0.9973, 0.6317, 0.8243], ["Zr", 0.2575, 0.3646, 0.8972], ["Zr", 0.9274, 0.9639, 0.6751], ["O", 0.7123, 0.7006, 0.5977], ["O", 0.3494, 0.0964, 0.6176], ["O", 0.1118, 0.5424, 0.8605], ["O", 0.4444, 0.4043, 0.8813], ["Hf", 0.5604, 0.2336, 0.7717], ["O", 0.615, 0.4329, 0.6537], ["O", 0.9264, 0.5372, 0.5948], ["O", 0.8501, 0.3221, 0.7139], ["Zr", 0.9758, 0.2768, 0.6607], ["O", 0.7394, 0.5501, 0.7564], ["O", 0.0918, 0.3949, 0.6893], ["O", 0.0155, 0.9298, 0.4842], ["Hf", 0.6745, 0.9601, 0.7527], ["O", 0.6562, 0.6508, 0.9879], ["O", 0.6228, 0.2024, 0.5675], ["O", 0.6778, 0.9736, 0.8202], ["O", 0.5399, 0.6799, 0.6772], ["Hf", 0.7203, 0.4581, 0.8089], ["O", 0.1994, 0.7427, 0.484]]}, "definitions": "The barrier for holes is the channel's valence edge less the insulator's, and that for electrons is the insulator's conduction edge less the channel's. By our own rule, the glass's valence edge passes over one filled level for every 20 anions, which in oxides usually puts it 0.2 to 0.7 eV under the highest, and with nitrogen can put it further. Its conduction edge passes over up to as many empty levels that are spread over fewer than ten atoms.", "run_times": ["r²SCAN and HSE06 on the channel's crystal in our DFT code (8 atoms): 40 s on 16 vCPUs (AMD EPYC).", "melt, quench and vibrations of the glass with PET-MAD, 6 runs (99 atoms): 1,323 to 3,395 s each on 4 vCPUs (AMD EPYC, Intel Xeon).", "r²SCAN relaxation of the glass in our DFT code, 6 runs (99 atoms): 97 to 280 s each on 16 vCPUs (AMD EPYC, Intel Xeon).", "levels of the glass in our DFT code, once with HSE06 and twice with dielectric-dependent PBE0, 6 runs (99 atoms): 339 to 911 s each on 16 vCPUs (AMD EPYC, Intel Xeon).", "melt and quench of the insulator on the channel with PET-MAD, 10 runs (224 atoms): 705 to 1,333 s each on 16 vCPUs (AMD EPYC, Intel Xeon).", "r²SCAN relaxation of the stack in our DFT code, 10 runs (224 atoms): 188 to 501 s each on 16 vCPUs (AMD EPYC, Intel Xeon)."]}